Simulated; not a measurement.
{"formula": "Cs3SbSe3", "space_group": "P2_13", "property": "phonon spectrum", "method": {"name": "harmonic phonons by finite displacements in r²SCAN+rVV10", "program": "The DFT code for the forces and phonopy 4.13 for the interpolation, with our own scripts for the force constants and sums", "known_error": "In our tests of r²SCAN on insulators without moments, the highest optical frequency at Γ, without any longitudinal shift, was typically 1.3% from the measured one (91 crystals) and the entropy at 298 K 1.2% (62), with nine in ten within about 6 and 4%, but one soft polar mode was 30% too low."}, "notes": ["The force constants are from frozen waves at 4 distinct wavevectors, on a superlattice that is at least 21 Å across.", "The LO–TO splitting is from Born charges and ε∞ found by perturbation theory with r²SCAN.", "The sums over the modes are given whether or not the crystal survives to each temperature, and leave out anharmonicity and thermal expansion.", "An instability between the calculated wavevectors could be missed, as could a weak one to a uniform strain.", "The Debye temperature is that of a Debye spectrum with the same mean frequency, and can lie far from the usual one, which rests on the sound waves.", "The dispersion's lines are in the reciprocal axes of the conventional cell, and run from Γ up to the wave that doubles the primitive cell. A point with * is interpolated, which is least sure for the lowest branches, and can make a real mode imaginary. At ζ = 0 the longitudinal modes have their shift for that direction.", "The values leave out spin–orbit coupling.", "The remaining notes are on the crystal's structure and ground state.", "The gap in r²SCAN+rVV10 is typically 20 to 30% too narrow, by our tests."], "values": {"has_imaginary_modes": false, "highest_frequency_cm-1": 220, "optical_frequencies_at_gamma_cm-1": [22, 22, 25, 25, 25, 25, 31, 31, 31, 34, 34, 34, 35, 35, 37, 40, 40, 40, 43, 43, 43, 44, 44, 45, 46, 46, 46, 52, 52, 52, 56, 56, 56, 61, 61, 61, 69, 69, 69, 69, 69, 77, 77, 77, 79, 84, 84, 84, 84, 84, 88, 88, 88, 92, 92, 92, 96, 115, 115, 116, 116, 116, 118, 118, 118, 126, 126, 126, 126, 203, 203, 205, 205, 205, 208, 208, 208, 217, 220, 220, 220], "frequencies_at_zone_boundary_cm-1": {"X": [15, 15, 17, 17, 24, 24, 28, 28, 28, 28, 32, 32, 34, 34, 36, 36, 37, 37, 40, 40, 41, 41, 43, 43, 44, 44, 46, 46, 48, 48, 52, 52, 54, 54, 56, 56, 62, 62, 63, 63, 67, 67, 70, 70, 74, 74, 81, 81, 83, 83, 84, 84, 87, 87, 89, 89, 91, 91, 95, 95, 116, 116, 116, 116, 117, 117, 119, 119, 126, 126, 127, 127, 204, 204, 205, 205, 207, 207, 213, 213, 219, 219, 220, 220], "M": [17, 17, 21, 21, 25, 25, 28, 28, 29, 29, 32, 32, 34, 34, 37, 37, 37, 37, 40, 40, 40, 40, 43, 43, 44, 44, 48, 48, 50, 50, 51, 51, 54, 54, 55, 55, 61, 61, 64, 64, 64, 64, 67, 67, 74, 74, 80, 80, 83, 83, 84, 84, 88, 88, 88, 88, 92, 92, 94, 94, 116, 116, 117, 117, 118, 118, 119, 119, 126, 126, 126, 126, 203, 203, 204, 204, 210, 210, 211, 211, 220, 220, 220, 220], "R": [23, 23, 23, 23, 26, 26, 26, 26, 32, 32, 32, 32, 34, 34, 34, 34, 37, 37, 37, 37, 44, 44, 44, 44, 45, 45, 45, 45, 48, 48, 48, 48, 59, 59, 59, 59, 62, 62, 62, 62, 63, 63, 63, 63, 77, 77, 77, 77, 84, 84, 84, 84, 86, 86, 86, 86, 93, 93, 93, 93, 117, 117, 117, 117, 119, 119, 119, 119, 126, 126, 126, 126, 203, 203, 203, 203, 210, 210, 210, 210, 220, 220, 220, 220]}, "dispersion_cm-1": {"(ζ, 0, 0)": {"ζ = 0": [0, 0, 0, 22, 22, 25, 25, 25, 27, 31, 31, 32, 34, 34, 34, 35, 35, 37, 41, 41, 41, 43, 43, 44, 44, 45, 45, 46, 46, 46, 52, 52, 54, 56, 56, 56, 61, 61, 63, 69, 69, 69, 69, 69, 77, 77, 78, 79, 84, 84, 84, 84, 87, 88, 88, 90, 92, 92, 93, 96, 115, 115, 116, 116, 118, 118, 118, 120, 126, 126, 126, 128, 203, 203, 205, 205, 208, 209, 209, 217, 218, 220, 220, 220], "ζ = 1/4*": [8, 9, 17, 21, 22, 23, 25, 27, 28, 29, 31, 32, 34, 34, 35, 35, 36, 38, 40, 40, 41, 42, 42, 43, 44, 45, 46, 47, 47, 49, 50, 52, 54, 54, 56, 57, 60, 62, 63, 66, 66, 68, 70, 70, 74, 75, 80, 81, 83, 83, 83, 84, 86, 87, 89, 90, 91, 92, 93, 96, 115, 116, 116, 116, 117, 118, 119, 120, 126, 126, 126, 128, 203, 204, 204, 205, 207, 208, 210, 215, 219, 220, 220, 220], "ζ = 1/2": [15, 15, 17, 17, 24, 24, 28, 28, 28, 28, 32, 32, 34, 34, 36, 36, 37, 37, 40, 40, 41, 41, 43, 43, 44, 44, 46, 46, 48, 48, 52, 52, 54, 54, 56, 56, 62, 62, 63, 63, 67, 67, 70, 70, 74, 74, 81, 81, 83, 83, 84, 84, 87, 87, 89, 89, 91, 91, 95, 95, 116, 116, 116, 116, 117, 117, 119, 119, 126, 126, 127, 127, 204, 204, 205, 205, 207, 207, 213, 213, 219, 219, 220, 220]}, "(ζ, ζ, 0)": {"ζ = 0": [0, 0, 0, 22, 22, 25, 25, 25, 27, 31, 31, 32, 34, 34, 34, 35, 35, 37, 41, 41, 41, 43, 43, 44, 44, 45, 45, 46, 46, 46, 52, 52, 54, 56, 56, 56, 61, 61, 63, 69, 69, 69, 69, 69, 77, 77, 78, 79, 84, 84, 84, 84, 87, 88, 88, 90, 92, 92, 93, 96, 115, 115, 116, 116, 118, 118, 118, 120, 126, 126, 126, 128, 203, 203, 205, 205, 208, 209, 209, 217, 218, 220, 220, 220], "ζ = 1/4*": [12, 13, 20, 21, 23, 24, 25, 27, 27, 29, 31, 32, 33, 35, 36, 36, 37, 38, 39, 40, 41, 41, 42, 43, 44, 46, 46, 47, 48, 49, 50, 52, 53, 55, 56, 57, 61, 62, 63, 65, 67, 68, 68, 69, 74, 74, 81, 81, 83, 83, 83, 85, 86, 87, 89, 89, 91, 92, 93, 96, 116, 116, 116, 117, 117, 118, 119, 119, 126, 126, 126, 128, 203, 204, 204, 205, 208, 209, 210, 214, 219, 220, 220, 220], "ζ = 1/2": [17, 17, 21, 21, 25, 25, 28, 28, 29, 29, 32, 32, 34, 34, 37, 37, 37, 37, 40, 40, 40, 40, 43, 43, 44, 44, 48, 48, 50, 50, 51, 51, 54, 54, 55, 55, 61, 61, 64, 64, 64, 64, 67, 67, 74, 74, 80, 80, 83, 83, 84, 84, 88, 88, 88, 88, 92, 92, 94, 94, 116, 116, 117, 117, 118, 118, 119, 119, 126, 126, 126, 126, 203, 203, 204, 204, 210, 210, 211, 211, 220, 220, 220, 220]}, "(ζ, ζ, ζ)": {"ζ = 0": [0, 0, 0, 22, 22, 25, 25, 25, 27, 31, 31, 32, 34, 34, 34, 35, 35, 37, 41, 41, 41, 43, 43, 44, 44, 45, 45, 46, 46, 46, 52, 52, 54, 56, 56, 56, 61, 61, 63, 69, 69, 69, 69, 69, 77, 77, 78, 79, 84, 84, 84, 84, 87, 88, 88, 90, 92, 92, 93, 96, 115, 115, 116, 116, 118, 118, 118, 120, 126, 126, 126, 128, 203, 203, 205, 205, 208, 209, 209, 217, 218, 220, 220, 220], "ζ = 1/4*": [15, 15, 21, 22, 24, 25, 27, 27, 27, 30, 31, 32, 33, 34, 36, 37, 37, 37, 38, 40, 41, 41, 42, 43, 45, 45, 46, 47, 47, 49, 50, 53, 54, 55, 56, 58, 61, 62, 62, 63, 66, 67, 68, 68, 74, 74, 81, 81, 83, 83, 83, 85, 86, 86, 88, 89, 91, 92, 93, 95, 116, 116, 117, 117, 118, 118, 119, 119, 126, 126, 126, 128, 203, 204, 204, 204, 209, 209, 209, 213, 220, 220, 220, 220], "ζ = 1/2": [23, 23, 23, 23, 26, 26, 26, 26, 32, 32, 32, 32, 34, 34, 34, 34, 37, 37, 37, 37, 44, 44, 44, 44, 45, 45, 45, 45, 48, 48, 48, 48, 59, 59, 59, 59, 62, 62, 62, 62, 63, 63, 63, 63, 77, 77, 77, 77, 84, 84, 84, 84, 86, 86, 86, 86, 93, 93, 93, 93, 117, 117, 117, 117, 119, 119, 119, 119, 126, 126, 126, 126, 203, 203, 203, 203, 210, 210, 210, 210, 220, 220, 220, 220]}}, "density_of_states": {"bin_width_cm-1": 20, "percent_of_modes": [3, 21, 19, 12, 16, 10, 5, 0, 0, 0, 12, 3]}, "mean_frequency_cm-1": 86, "mean_frequency_by_element_cm-1": {"Cs": 54, "Sb": 120, "Se": 107}, "debye_temperature_of_the_mean_frequency_K": 165, "widest_gap_cm-1": 75, "branch_groups": [{"branches": 60, "range_cm-1": [0, 96], "kinetic_energy_percent": {"Cs": 58, "Se": 32, "Sb": 10}}, {"branches": 12, "range_cm-1": [115, 128], "kinetic_energy_percent": {"Se": 82, "Cs": 11}}, {"branches": 12, "range_cm-1": [203, 220], "kinetic_energy_percent": {"Se": 58, "Sb": 42}}], "zero_point_energy_meV_per_atom": 16.0, "vibrational_free_energy_meV_per_atom": {"50 K": 13, "100 K": 2, "200 K": -35, "298 K": -85, "600 K": -280, "1000 K": -599}, "vibrational_entropy_J_per_K_mol_atoms": {"50 K": 14.3, "100 K": 27.4, "200 K": 43.2, "298 K": 52.9, "600 K": 70.1, "1000 K": 82.8}, "isochoric_heat_capacity_J_per_K_mol_atoms": {"50 K": 16.1, "100 K": 21.3, "200 K": 23.9, "298 K": 24.4, "600 K": 24.8, "1000 K": 24.9}, "isochoric_specific_heat_at_298_K_J_per_g_K": 0.226, "mean_on_site_force_constant_N_per_m": {"Cs": 27, "Sb": 150, "Se": 70}, "rms_displacement_along_one_axis_at_298_K_Å": {"Cs": 0.192, "Sb": 0.187, "Se": 0.187}, "rms_displacement_along_one_axis_at_0_K_Å": {"Cs": 0.054, "Sb": 0.049, "Se": 0.056}}, "structure": {"cell": {"a": 10.542}, "sites": [["Cs", "4a", 0.0707, 0.0707, 0.0707], ["Cs", "4a", 0.3119, 0.3119, 0.3119], ["Cs", "4a", 0.8187, 0.8187, 0.8187], ["Sb", "4a", 0.5289, 0.5289, 0.5289], ["Se", "12b", 0.0059, 0.2031, 0.3984]], "relaxed_in": "r²SCAN+rVV10", "starting_structure": "a measured one from the Crystallography Open Database"}, "ground_state": {"method": "r²SCAN+rVV10", "program": "dft", "energy_above_hull_meV_per_atom": 0, "magnetic_order": "none"}, "notes_on_the_results": {"notes": ["The optical frequencies at Γ are without the shift of the longitudinal modes, which takes none above the highest.", "The zone's boundary is listed only where a wave doubles the cell. The softest mode there has 47% of its kinetic energy on Cs, 34% on Se and 19% on Sb, and moves the atoms mostly across the wavevector."]}, "run_times": {"this_property": ["r²SCAN+rVV10 single point (28 atoms, 16 k-points): 34 s on 4 vCPUs (AMD EPYC).", "r²SCAN+rVV10 single point, 63 runs: from 17 s (28 atoms, 16 k-points) to 89 s (56 atoms, 2×2×2 k-mesh) on 16 vCPUs, summing to 44 min.", "r²SCAN DFPT permittivity and Born charges with their ground state (28 atoms, 3×3×3 k-mesh, further k-points of its own for the field's response): 37 s on 16 vCPUs (AMD EPYC).", "phonopy, phonon spectrum and thermal properties from given force constants (28 atoms): 4 s on 4 vCPUs (AMD EPYC).", "phonopy, phonon density of states from given force constants (28 atoms): 2 s on 4 vCPUs (AMD EPYC).", "phonopy, phonon dispersion from given force constants (28 atoms): 3 s on 4 vCPUs (Intel Xeon).", "Together these used 12 vCPU-hours."]}}